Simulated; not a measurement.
{"formula": "SrF2", "space_group": "Fm-3m", "property": "the electronic and static permittivities, Born charges and optical vibrations at Γ", "method": {"name": "the dielectric response, starting from the crystal as relaxed in r²SCANh", "program": "our DFT code", "run_in": "r²SCANh", "as_run": ["Our DFT code calculated the response to a field and the vibrations at Γ by perturbation theory in r²SCANh, for the relaxed crystal."], "by_quantity": ["birefringence: r²SCANh, of the electrons alone, at long wavelengths; in size", "refractive index: r²SCANh, of the electrons alone, at long wavelengths"], "in_general": "Perturbation theory gives the electronic permittivity and, except in most magnets, the Born charges. Where it can't take the ground state's functional, another stands in. Harmonic vibrations give the ions' part. Against measurements, r²SCAN's electronic permittivity was typically 5% off (HSE06's 2%), at worst 31% high or 66% low, and the top frequency 3%. Across 120 crystals, r²SCAN's static permittivity was typically 4% off below 20, and 21% above. Our DFT code gives the electrons' response and force constants. A repeat uses VASP. Our own scripts take slopes where runs give only forces or Berry phases, impose symmetry and sum rules, find the modes, and apply Gonze and Lee's formulas."}, "notes": ["Our DFT code calculated the response to a field and the vibrations at Γ by perturbation theory in r²SCANh, for the relaxed crystal."], "structure": {"cell": {"a": 5.781}, "sites": [["Sr", "4a", 0, 0, 0], ["F", "8c", 0.25, 0.25, 0.25]], "relaxed_in": "r²SCANh", "starting_structure": "a measured one from the Crystallography Open Database"}, "values": {"electronic_permittivity": 2.12, "static_permittivity": 6.5, "refractive_index": 1.455, "birefringence": 0, "lowest_optical_vibration_at_Γ_in_cm⁻¹": 223, "highest_vibration_at_Γ_without_the_longitudinal_shift_in_cm⁻¹": 290, "highest_vibration_at_Γ_with_the_longitudinal_shift_in_cm⁻¹": 392}, "notes_on_the_results": {"notes": ["Electronic permittivity ε∞, with the ions held: 2.12. Well below the gap and above the vibrations, the mean gives a refractive index of 1.455.", "Born charges in e, as means over directions: Sr +2.39, F −1.19.", "Static permittivity, with the ions free and the cell held: 6.51. The ions' part comes from the vibration at 223 cm⁻¹, whose kinetic energy is 70% F and 30% Sr.", "Optical vibrations at Γ, without the longitudinal shift, in cm⁻¹: 223* (×3), 290 (×3). Those marked * are infrared-active. The lowest one's kinetic energy is 70% F and 30% Sr, and the highest one's 100% F. With the field that a long polar wave brings, the highest frequency in any direction is 392 cm⁻¹, and that vibration's kinetic energy is 70% F and 30% Sr."]}, "run_times": {"this_calculation": ["Our DFT code, r²SCANh DFPT Γ-point phonons with their ground state (3 atoms, 6×6×6 k-mesh): 25 s on 16 vCPUs (Intel Xeon).", "Our DFT code, r²SCANh single point (3 atoms, 4×4×4 k-mesh): 4 s on 16 vCPUs (Intel Xeon).", "Our DFT code, r²SCANh DFPT permittivity and Born charges with their ground state (3 atoms, 4×4×4 k-mesh): 5 s on 16 vCPUs (Intel Xeon).", "Together these used 9.1 vCPU-minutes."]}}